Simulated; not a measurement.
{"formula": "Ra2CaNpO6", "space_group": "C2/m", "property": "Mössbauer parameters", "of": {"nucleus": "237Np"}, "method": {"name": "r²SCAN", "program": "dft", "known_error": "In our tests its isomer shifts missed 6 measured ones by 6 mm/s on average, of a range of 92."}, "notes": ["The parameters are for atoms at rest. They are calculated with harder PAW data than usual. Velocities are for the γ ray of 59.54 keV. They are calculated without the U, on the structure and in the magnetic order that r²SCAN+U gave. The coupling is eQVzz, for the ground level's tabulated quadrupole moment Q of +3886 mb (Stone, IAEA, INDC(NDS)-0833, 2021).", "The isomer shift is against NpAl₂, from the density at the nucleus by a straight line that is fitted to the measured shifts of 6 sites. So few sites, of which only one is in a metal, make the known error itself unsure. The one of Np(VI) was missed by 16 mm/s when it was left out of the fit. We haven't compared this nucleus's calculated couplings with measured ones.", "Spin–orbit coupling is left out, which can move the gradients at and beside Np. In our tests it moved some heavy elements' by next to nothing, and Bi's in Bi₂Se₃ by over half.", "The gradients are those of the magnetic state, whose order, uneven filling of the orbitals or slight distortion can give a site a gradient or an asymmetry that the structure's symmetry forbids.", "The remaining notes are on the crystal's structure and ground state.", "Nearly all the compounds of Ra from which the hull is built are copies of like elements' compounds, so a missing competing phase is likelier than usual.", "The ground state's moments on neptunium are the spins alone, without the orbital moments that spin–orbit coupling brings. The real moments on neptunium, and their order, may be quite different, or they may vanish.", "With spin–orbit coupling a gap in r²SCAN+U is usually too narrow, so it needn't be nearer the real one than the gap without.", "r²SCAN+U can choose the wrong magnetic order, or give one to a crystal that really has none."], "caution": "The crystal's structure or ground state is in some doubt; see the notes after the results.", "values": {"sites": {"Np": {"isomer_shift_mm_per_s": -64, "quadrupole_coupling_mm_per_s": null}}}, "structure": {"cell": {"a": 10.71, "b": 6.178, "c": 6.208, "beta": 125.39}, "sites": [["Ra", "4i", 0.25, 0, 0.7489], ["Ca", "2a", 0, 0, 0], ["Np", "2d", 0, 0.5, 0.5], ["O", "4i", 0.2645, 0, 0.2265], ["O", "8j", 0.0196, 0.2637, 0.2846]], "relaxed_in": "r²SCAN+U (U = 1 eV on Np)", "starting_structure": "a guess, made by putting other elements into another crystal's structure, with its cell estimated from like compounds, by learned potentials and a fit to DFT's volumes"}, "ground_state": {"method": "r²SCAN+U", "program": "dft", "energy_above_hull_meV_per_atom": 0, "magnetic_order": "antiferromagnetic"}, "notes_on_the_results": {"notes": ["At Np the calculation gives a quadrupole coupling eQVzz of −4.81 mm/s, from Vzz = −2.46 at 46° to its shortest bond (to O) and η = 0.87, with Vzz in 10²¹ V/m².", "No quadrupole coupling is given as a value, since the f shell may be partly filled, and this calculation can't be relied on for which of its orbitals are filled.", "No hyperfine field is given, since at Np it usually comes mostly from the 5f electrons' orbital moment, which needs spin–orbit coupling.", "The remaining notes are on the crystal's structure and ground state.", "The crystal's relaxation began in space group P2_1/c with 20 atoms in the primitive cell, and ended within 0.03 Å of the higher symmetry of space group C2/m.", "The electrons with a U may settle in several states, and this is the lowest that a search found in this cell."]}, "run_times": {"this_property": ["r²SCAN single point, 2 runs (40 atoms, spin-polarised): 27 s (18 k-points) and 3.2 min (54 k-points) on 16 vCPUs.", "r²SCAN single point with electric field gradients (40 atoms, 54 k-points, spin-polarised, 800 eV cutoff): 11 min on 16 vCPUs (Intel Xeon).", "Together these used 3.9 vCPU-hours."]}}